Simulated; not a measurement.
{"what": "the Ti 2p, Hf 4f and O 1s XPS lines at a defect", "defect": "interstitial H", "place": "1.8 Å from the electrode's outer plane at interface 2", "stack": "orthorhombic Hf₀.₅Zr₀.₅O₂ between TiN(111) electrodes", "series": ["XPS lines: Interstitial H, in a stack of orthorhombic Hf₀.₅Zr₀.₅O₂ between TiN(111) electrodes, by its depth", "XPS lines: Interstitial H at the interface, for orthorhombic Hf₀.₅Zr₀.₅O₂ between electrodes, by the electrode"], "model": "The clean cell has 356 atoms and an area of 160 Å², with sides of 15.2 and 10.5 Å. It repeats the electrode and the oxide with no vacuum, so it's a shorted capacitor with two interfaces, whose outer planes of metal are 17.9 Å apart. The electrode is 7 atomic planes of rock-salt TiN(111), ending in Ti. It's strained by +1.6% and +1.3% in the plane, to fit the oxide, which has r²SCAN's lattice. The oxide has its exact formula, with no further oxygen for the electrode. Its interior is polarised across the layers, from interface 2 towards interface 1, and its planes of Hf and Zr alternate. From interface 1 to 2, its planes of 12 cations have 12, 24, 24, 24, 24, 24 and 12 O atoms before, between and after them. The learned potential PET-MAD annealed its faces from 2200 K, with springs that kept the electrode whole and the layers from mixing. r²SCAN took the lowest of 3 such stacks, tried 28 local disturbances on it (none of the last round lowered it by over 0.06 eV), and relaxed its atoms and period. It is one model, and a real interface has many structures.", "method": "XPS binding energies by ΔSCF in VASP 6.6.1, with plane waves to 420 eV and PAW potentials, in the meta-GGA r²SCAN, the meta-GGA LAK and the GGA PBEsol, each self-consistent. A binding energy is the total energy with one core electron taken from one atom, less the ground state's, with the atoms held. The valence electrons relax about the hole. The hole is spherical and has no spin, and the other core electrons are frozen, so there are no multiplets, spin–orbit splittings, satellites or widths. The structures were relaxed beforehand in our DFT code's r²SCAN. The runs have the one k-point (¼, ¼, 0), 0.2 eV of Gaussian smearing and no spin. The electron goes to the Fermi level, so the cell stays neutral. The hole's periodic images are removed by this study's own model of a Gaussian charge between grounded plates, with the oxide's calculated optical permittivity. The metal's electrons screen the hole, partly on its own atom, whose gain is counted in the bands within about 1 eV of the Fermi level. Holes are made only in the metal and within about 5.5 Å of it, since in so small a cell a further one and its images can pull the oxide's conduction band down to the Fermi level. The defect has the lowest form that a search found near its site, from starts that were built by rule or proposed by learned potentials. It's named as it was built, and its bonds show what it became. Only a few of the added and near atoms have a hole. Most near ones were picked for a bond to an added atom or for the largest change of their potential in our DFT code, so they aren't typical. The Fermi level sets its charge. Its own images are removed by that model too, with the static permittivity and a charge that is fitted to the far atoms' levels. The PAW files are H, Hf_sv_GW, N, O, Ti_sv and Zr_sv. Where mixing didn't settle, a run went on by direct minimisation, and any error from FEXCP is that first try's.", "known_errors": "Against measurements, this study's HSE06 values (r²SCAN's at metals) were off on average by 0.32 eV (28.4%) in 55 shifts of atoms at interfaces or defects (with the right sign in 50 of the 51 of 0.3 eV or more), 0.33 eV (12.1%) in 16 shifts between layers (with the right sign in 16 of the 16 of 0.3 eV or more) and 0.42 eV (42% of a typical shift of 1 eV) in 38 lines counted from another element's or from a metal's Fermi level. Our marks are 25% with nine right signs in ten for each of the first two groups, and 0.5 eV for the third. By those, the first misses. Without GeO₂'s values, whose miss led us to change Ge's PAW file, the first group was 0.29 eV (26.6%) off, and the first misses. 49 more measured values have no calculated one. A measured peak's assignment to a bonding is itself often inferred, and some were measured on another shell, as Ga's and Ge's 3d. Of the shifts in the first two groups, O's 12 were 0.50 eV (32.1%) off. As a test of the frozen core, HSE06's shifts between gas molecules were set against all-electron ΔSCF in PySCF: Ti 2p was, in one shift, 0.29 eV (7%) too large; Hf 4f was, on average over 3 shifts, 0.29 eV (21%) too large; O 1s was, on average over 15 shifts, 0.02 eV (1%) off. The oxide's binding energies include this model's interface dipole, and are probably too high: against 18 measurements, such stacks' barriers for electrons in our DFT code's HSE06 were 0.8 eV off on average (25%) with oxidised interfaces and 1.3 eV (42%) with stoichiometric ones, mostly too low. In r²SCAN, in two stacks on Ru, a 4 × 4 mesh of k-points lowered the metal's line by 0.12 to 0.13 eV, which can be most of a metal atom's shift, and six of the oxide's by up to 0.06 eV (6% of a shift of 1 eV). In four stacks, twice the area moved eight of the oxide's lines by −0.07 to +0.12 eV. It raised most those whose hole draws part of an electron into the oxide, as happens where the barrier is low. ", "notes": ["No value is given where the hole and its periodic images pull an empty level of the oxide down to the Fermi level, and so draw electrons from the metal, which sudden photoemission need not do. That is so in r²SCAN, LAK and PBEsol for Hf196 in the clean stack, Hf192 in the clean stack, Hf189 in the clean stack and O173 in the clean stack.", "A hole within 3.5 Å of the metal can take much of an electron from it. Its value is then that of this well-screened state, which lies up to about 1 eV under the poorly screened one, may hold only part of the line's intensity, and doesn't count in a mean line. That is so in r²SCAN, LAK and PBEsol for Hf339 in the clean stack, Hf337 in the clean stack, Hf339 with the defect and Hf337 with the defect.", "With spin, our DFT code's r²SCAN gives some of the clean stack's atoms moments of up to 0.3 μB, which these runs lack."], "conventions": "A shift is positive where the binding energy is higher, and counts from a layer's mean line in the clean stack: Ti 2p from that of the electrode and Hf 4f and O 1s from that of the orthorhombic Hf₀.₅Zr₀.₅O₂. A mean line is that of the layer's regular inner atoms, with their mean initial state and the mean screening of up to three of them. In the oxide they are those 3 to 5.5 Å from the metal, which screens them more than it would a thick film, and so unevenly that this zero is uncertain by a few tenths of an eV. A shift's initial-state part is that of the core's Kohn–Sham level in the ground state, and its final-state part is the rest, which comes from how the hole is screened. Each binding energy is calculated as a difference from the same line in a gas, and put on an absolute scale by the measured Ti 2p₃/₂ at 465.4 eV in TiCl₄ (as given in Kahk, Faraday Discuss., 236, 364, 2022) and O 1s at 539.9 eV in H₂O (as given in Huang, J. Chem. Theory Comput., 20, 7990, 2024). A shift uses no measured value. Bader charges are our DFT code's, in r²SCAN, without the hole. Atoms keep their numbers in the clean stack. A depth counts from the plane that divides two layers, which an interface's own atoms can lie on either side of. Added atoms follow the last. A change is an atom's binding energy with the defect, less its own in the clean stack. Places in Å count from the defect's centre, with z across the layers.", "mean_lines_of_the_clean_stack": [{"line": "Ti 2p", "layer": "electrode", "inner_atoms": 40, "of_which_a_hole_counts_in_the_mean": 1, "shift_eV": "the zero", "Ti 2p₃/₂ binding energy from the Fermi level, eV": {"r²SCAN": 455.11, "LAK": 454.98, "PBEsol": 455.56}, "standard_deviation_of_their_initial_state_shifts_in_PBEsol_eV": 0.06}, {"line": "Hf 4f", "layer": "orthorhombic Hf₀.₅Zr₀.₅O₂", "inner_atoms": 12, "of_which_a_hole_counts_in_the_mean": 0, "shift_eV": "the zero", "standard_deviation_of_their_initial_state_shifts_in_PBEsol_eV": 0.25}, {"line": "O 1s", "layer": "orthorhombic Hf₀.₅Zr₀.₅O₂", "inner_atoms": 48, "of_which_a_hole_counts_in_the_mean": 2, "shift_eV": "the zero", "O 1s binding energy from the Fermi level, eV": {"r²SCAN": 531.57, "LAK": 531.51, "PBEsol": 531.63}, "standard_deviation_of_their_initial_state_shifts_in_PBEsol_eV": 0.22, "part of the line that is screening by the other layers, in the continuum model, eV": -0.34}], "the_same_atoms_in_the_clean_stack": [{"atom": "Ti17", "place": "in the electrode's outer plane at interface 2", "bonds_angstrom": {"N38": 2.047, "N39": 2.075, "N35": 2.082, "O355": 2.331, "Hf337": 3.652}, "bader_charge": 1.31, "Ti 2p shift, eV": {"r²SCAN": -0.53, "LAK": -0.51, "PBEsol": -0.53}, "parts_of_PBEsol's_shift_eV": {"initial_state": -0.47, "final_state": -0.06}, "Ti 2p₃/₂ binding energy from the Fermi level, eV": {"r²SCAN": 454.59, "LAK": 454.47, "PBEsol": 455.03}}, {"atom": "Hf339", "place": "2.7 Å into the orthorhombic Hf₀.₅Zr₀.₅O₂ from the electrode's outer plane at interface 2", "bonds_angstrom": {"O326": 2.041, "O319": 2.152, "O325": 2.154, "O355": 2.159, "O315": 2.197, "O352": 2.44}, "bader_charge": 2.18, "Hf 4f binding energy from the Fermi level, less that of gaseous HfF₄ from the vacuum, eV": {"r²SCAN": -8.91, "LAK": -8.79, "PBEsol": -8.77}, "its_gain_of_electrons_with_the_hole_in_r²SCAN": 0.74}, {"atom": "Hf337", "place": "2.8 Å into the orthorhombic Hf₀.₅Zr₀.₅O₂ from the electrode's outer plane at interface 2", "bonds_angstrom": {"O325": 1.993, "O328": 2.067, "O313": 2.142, "O316": 2.178, "O350": 2.63, "Ti16": 2.936, "Ti17": 3.652}, "bader_charge": 1.86, "Hf 4f binding energy from the Fermi level, less that of gaseous HfF₄ from the vacuum, eV": {"r²SCAN": -8.93, "LAK": -8.81, "PBEsol": -8.78}, "its_gain_of_electrons_with_the_hole_in_r²SCAN": 0.52}, {"atom": "O355", "place": "1.4 Å outside the electrode's outer plane at interface 2", "bonds_angstrom": {"Ti1": 2.078, "Hf339": 2.159, "Ti20": 2.186, "Ti17": 2.331, "Hf341": 2.427}, "bader_charge": -1.45, "O 1s shift, eV": {"r²SCAN": -0.23, "LAK": -0.23, "PBEsol": -0.17}, "parts_of_PBEsol's_shift_eV": {"initial_state": 0.36, "final_state": -0.53}, "O 1s binding energy from the Fermi level, eV": {"r²SCAN": 531.34, "LAK": 531.28, "PBEsol": 531.46}}], "with_the_defect": [{"place": "1.8 Å into the orthorhombic Hf₀.₅Zr₀.₅O₂ from the electrode's outer plane at interface 2", "new_bonds_angstrom": {"Ti17–H357": 1.79, "Hf337–H357": 2.24, "Hf339–H357": 2.0}, "atoms_with_a_hole": [{"atom": "Ti17", "which": "bonded to the added H", "place": "in the electrode's outer plane at interface 2", "bonds_angstrom": {"H357": 1.791, "N38": 2.062, "N35": 2.069, "N39": 2.123, "O355": 2.54}, "bader_charge": 1.47, "Ti 2p shift, eV": {"r²SCAN": -0.37, "LAK": -0.33, "PBEsol": -0.4}, "parts_of_PBEsol's_shift_eV": {"initial_state": -0.44, "final_state": 0.04}, "Ti 2p₃/₂ binding energy from the Fermi level, eV": {"r²SCAN": 454.75, "LAK": 454.65, "PBEsol": 455.16}, "change_eV": {"r²SCAN": 0.16, "LAK": 0.18, "PBEsol": 0.12}, "parts_of_PBEsol's_change_eV": {"initial_state": 0.03, "final_state": 0.09}}, {"atom": "Hf339", "which": "bonded to the added H", "place": "2.7 Å into the orthorhombic Hf₀.₅Zr₀.₅O₂ from the electrode's outer plane at interface 2", "bonds_angstrom": {"H357": 2.005, "O326": 2.058, "O325": 2.145, "O355": 2.172, "O319": 2.181, "O315": 2.242, "O352": 2.485}, "bader_charge": 2.29, "Hf 4f binding energy from the Fermi level, less that of gaseous HfF₄ from the vacuum, eV": {"r²SCAN": -8.85, "LAK": -8.72, "PBEsol": -8.76}, "its_gain_of_electrons_with_the_hole_in_r²SCAN": 0.52, "change_eV": {"r²SCAN": 0.06, "LAK": 0.07, "PBEsol": 0.01}, "parts_of_PBEsol's_change_eV": {"initial_state": -0.15, "final_state": 0.16}}, {"atom": "Hf337", "which": "bonded to the added H", "place": "2.8 Å into the orthorhombic Hf₀.₅Zr₀.₅O₂ from the electrode's outer plane at interface 2", "bonds_angstrom": {"O325": 1.996, "O328": 2.093, "O316": 2.16, "O313": 2.171, "H357": 2.239, "Ti16": 2.957}, "bader_charge": 1.96, "Hf 4f binding energy from the Fermi level, less that of gaseous HfF₄ from the vacuum, eV": {"r²SCAN": -8.95, "LAK": -8.84, "PBEsol": -8.8}, "its_gain_of_electrons_with_the_hole_in_r²SCAN": 0.39, "change_eV": {"r²SCAN": -0.02, "LAK": -0.03, "PBEsol": -0.03}, "parts_of_PBEsol's_change_eV": {"initial_state": -0.05, "final_state": 0.02}}, {"atom": "O355", "which": "2.6 Å from the defect's centre", "place": "1.5 Å outside the electrode's outer plane at interface 2", "bonds_angstrom": {"Ti1": 2.061, "Hf339": 2.172, "Ti20": 2.228, "Hf341": 2.275, "Ti17": 2.54}, "bader_charge": -1.43, "O 1s shift, eV": {"r²SCAN": -0.38, "LAK": -0.38, "PBEsol": -0.35}, "parts_of_PBEsol's_shift_eV": {"initial_state": 0.2, "final_state": -0.55}, "O 1s binding energy from the Fermi level, eV": {"r²SCAN": 531.19, "LAK": 531.13, "PBEsol": 531.28}, "change_eV": {"r²SCAN": -0.15, "LAK": -0.15, "PBEsol": -0.18}, "parts_of_PBEsol's_change_eV": {"initial_state": -0.16, "final_state": -0.02}}], "near_atoms_angstrom": {"H357": [0.0, 0.0, 0.0], "Ti17": [0.43, -0.06, 1.74], "Hf339": [1.67, 0.67, -0.89], "O325": [0.66, -0.92, -1.92], "Hf337": [-0.84, -1.83, -0.97], "O326": [0.15, 1.68, -1.84], "O355": [2.38, -0.95, 0.37], "O316": [-1.99, -0.36, -2.05], "N35": [-1.06, 0.86, 2.84], "Ti13": [-2.65, 0.0, 1.78], "Ti14": [-1.04, 2.66, 1.83], "N38": [0.46, -1.77, 2.89], "Ti16": [-1.11, -2.67, 1.85], "Hf338": [-0.89, 3.27, -1.05], "N39": [1.96, 0.85, 2.89], "Hf335": [-3.43, 0.69, -0.94], "Zr302": [-0.91, 0.92, -3.47]}, "PBEsol's initial-state changes of the near atoms' lines, with no hole, eV": {"Ti17 2p": 0.03, "Hf339 4f": -0.15, "O325 1s": -0.03, "Hf337 4f": -0.05, "O326 1s": -0.05, "O355 1s": -0.16, "O316 1s": -0.02, "N35 1s": 0.02, "Ti13 2p": -0.04, "Ti14 2p": 0.0, "N38 1s": -0.02, "Ti16 2p": 0.02, "Hf338 4f": 0.0, "N39 1s": 0.0, "Hf335 4f": -0.01, "Zr302 3d": -0.01}}], "agreement_of_the_functionals_on_the_changes": {"margin": 0.1, "all methods": {"on_each_atom's_sign": {"agree": 2, "disagree": 0, "too_close_to_tell": 2}, "on_each_pair's_order": {"agree": 4, "disagree": 0, "too_close_to_tell": 2}}, "LAK against r²SCAN": {"on_each_atom's_sign": {"agree": 2, "disagree": 0, "too_close_to_tell": 2}, "on_each_pair's_order": {"agree": 4, "disagree": 0, "too_close_to_tell": 2}, "mean_difference": 0.005, "mean_absolute_difference_as_percent_of_the_mean_size": null, "mean_absolute_difference_in_changes_between_atoms_as_percent_of_their_mean_size": 9.9}, "PBEsol against r²SCAN": {"on_each_atom's_sign": {"agree": 2, "disagree": 0, "too_close_to_tell": 2}, "on_each_pair's_order": {"agree": 4, "disagree": 0, "too_close_to_tell": 2}, "mean_difference": -0.0325, "mean_absolute_difference_as_percent_of_the_mean_size": null, "mean_absolute_difference_in_changes_between_atoms_as_percent_of_their_mean_size": 12.9}}, "median minutes for one hole on 32 CPUs, with each functional starting from the last one's orbitals": {"PBEsol": 25.1, "r²SCAN": 18.9, "LAK": 23.7}, "run_times": ["single points of the ground state in VASP, in PBEsol, then r²SCAN, then LAK, 2 runs (356 to 357 atoms): 5,286 to 5,982 s each on 32 vCPUs (AMD EPYC).", "single points with a core hole in VASP, in PBEsol, then r²SCAN, then LAK, 15 runs (356 to 357 atoms): 2,650 to 6,609 s each on 32 vCPUs (AMD EPYC, Intel Xeon)."]}